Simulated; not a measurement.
{"formula": "Rb2Fe2Br7", "space_group": "P1", "property": "band gap", "method": {"name": "HSE06, without phonons or spin–orbit coupling", "program": "dft", "known_error": "In our tests on 44 magnetic insulators of 3d metals, HSE06 missed the measured gap, mostly an edge of absorption, by 0.7 eV on average, and was usually too wide."}, "notes": ["Those differ slightly, which adds to the error of any difference between the runs, and can by itself fail a check.", "Whether the gap is direct is judged in the zone of the magnetic cell, which is twice as large as the crystal's primitive cell and folds its bands.", "The remaining notes are on the crystal's structure and ground state.", "r²SCAN+U+rVV10 can choose the wrong magnetic order, or give one to a crystal that really has none.", "With a U, an order of the d orbitals can distort a crystal far more than it really does."], "structure": {"cell": {"a": 6.032, "b": 7.192, "c": 9.181, "alpha": 107.78, "beta": 93.93, "gamma": 90.68}, "sites": [["Rb", "1a", 0, 0, 0], ["Rb", "1a", 0.4928, 0.5419, 0.4846], ["Fe", "1a", 0.1847, 0.0376, 0.4915], ["Fe", "1a", 0.3943, 0.4547, 0.9233], ["Br", "1a", 0.361, 0.8526, 0.2758], ["Br", "1a", 0.4918, 0.1833, 0.6704], ["Br", "1a", 0.4928, 0.7519, 0.8657], ["Br", "1a", 0.51, 0.2914, 0.1095], ["Br", "1a", 0.9797, 0.2672, 0.4099], ["Br", "1a", 0.9837, 0.8276, 0.5892], ["Br", "1a", 0.9874, 0.4393, 0.8981]], "relaxed_in": "r²SCAN+U+rVV10 (U = 2.5 eV on Fe)", "starting_structure": "a calculated one from the Alexandria database"}, "values": {"band_gap_eV": 1.58, "gap_type": "indirect, but nearly direct", "least_direct_gap_eV": 1.6, "sizes_of_the_largest_moments_within_atomic_spheres_μB": {"Fe": 3.92, "Br": 0.15}}, "ground_state": {"method": "r²SCAN+U+rVV10", "program": "dft", "energy_above_hull_meV_per_atom": 59, "band_gap_eV": 0.99, "magnetic_order": "antiferromagnetic"}, "notes_on_the_results": {"notes": ["The remaining notes are on the crystal's structure and ground state.", "The crystal's relaxation began in space group C2/m with 11 atoms in the primitive cell, and didn't keep that symmetry."]}, "run_times": {"this_property": ["HSE06 single point with band energies (22 atoms, 12 k-points, bands at 6 k-points, spin-polarised): 3.7 min on 32 vCPUs (Intel Xeon).", "PBEsol+U single point (22 atoms, 4 k-points, spin-polarised): 37 s on 4 vCPUs (Intel Xeon).", "PBEsol+U single point (22 atoms, 4 k-points, spin-polarised): 8 s on 16 vCPUs (Intel Xeon).", "PBEsol+U search for the lowest filling of the orbitals (22 atoms, 4 k-points, spin-polarised, light settings): 4.9 min on 4 vCPUs (Intel Xeon).", "HSE06 single point with band energies (22 atoms, 12 k-points, bands at 6 k-points, spin-polarised): 14 min on 32 vCPUs (Intel Xeon).", "Together these used 10 vCPU-hours."]}}